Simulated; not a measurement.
{"formula": "Ho9CSb5O4", "space_group": "P4/n", "property": "electric field gradients and quadrupole couplings", "method": {"name": "r²SCAN", "program": "our DFT code", "known_error": "In our tests on 74 crystals, 83 quadrupole couplings of various elements lay typically 10% from the measured ones, and within 25% four times in five, though small ones can be far off."}, "notes": ["The gradients are for atoms at rest. Vzz is the tensor's principal value of largest size. A coupling is the size of eQVzz/h, for the isotope's tabulated quadrupole moment Q (Stone, IAEA, INDC(NDS)-0833, 2021). A site's number counts its element's sites in the structure's order.", "Spin–orbit coupling is left out, which can move the gradients at and beside Sb. In our tests it moved some heavy elements' by next to nothing, and Bi's in Bi₂Se₃ by over half.", "In our tests on five metals of lanthanides with 4f in the core, each relaxed in both codes, our DFT code's and VASP's gradients at atoms other than the lanthanide and Pt differed by up to a quarter, and small ones and their asymmetries by more.", "Any hyperfine field from the 4f moments of Ho is left out.", "The remaining notes are on the crystal's structure and ground state.", "Ho is calculated as trivalent, with its 4f electrons held in the core, so their moment and levels are left out. Its PAW file is pslibrary's, regenerated with an added f projector that was set by agreement with VASP.", "The ground state's values with spin–orbit coupling are our DFT code's without it, plus the changes that VASP finds in r²SCAN, since our DFT code can't add it with our PAW files that hold 4f electrons in the core."], "caution": "Some of these results are doubtful; see the notes after them.", "structure": {"origin_choice": 2, "cell": {"a": 9.813, "c": 8.945}, "sites": [["Ho", "2c", 0.25, 0.25, 0.1886], ["Ho", "8g", 0.0257, 0.1699, 0.5037], ["Ho", "8g", 0.0452, 0.6448, 0.1635], ["C", "2c", 0.25, 0.25, 0.4403], ["Sb", "2c", 0.25, 0.25, 0.8331], ["Sb", "8g", 0.0577, 0.6534, 0.8067], ["O", "8g", 0.0234, 0.6282, 0.4066]], "relaxed_in": "r²SCAN", "starting_structure": "a calculated one from the Materials Project"}, "values": {"sites": {"Ho1": {"Vzz_1e21_V_per_m2": null}, "Ho2": {"Vzz_1e21_V_per_m2": null}, "Ho3": {"Vzz_1e21_V_per_m2": null}, "C": {"Vzz_1e21_V_per_m2": -0.12, "asymmetry": 0.0}, "Sb1": {"Vzz_1e21_V_per_m2": 4.53, "asymmetry": 0.0, "Vzz_axis": "along c (towards a neighbouring Ho)", "isotope": "121Sb", "quadrupole_coupling_size_MHz": 59.5, "highest_NQR_line_MHz": 17.8}, "Sb2": {"Vzz_1e21_V_per_m2": -3.05, "asymmetry": 0.95, "Vzz_axis": "at 42° to its shortest bond (to Ho)", "isotope": "121Sb", "quadrupole_coupling_size_MHz": 40.1, "highest_NQR_line_MHz": 10.7}, "O": {"Vzz_1e21_V_per_m2": -1.01, "asymmetry": 0.75, "isotope": "17O", "quadrupole_coupling_size_MHz": 0.626, "highest_NQR_line_MHz": 0.173}}}, "ground_state": {"method": "r²SCAN", "program": "our DFT code", "energy_above_hull_meV_per_atom": 0, "magnetic_order_without_4f_moments": "none"}, "notes_on_the_results": {"notes": ["In 10²¹ V/m², Vzz comes out as −26.3 (asymmetry 0.00) at Ho1, +27.7 (asymmetry 0.97) at Ho2 and −16.3 (asymmetry 0.22) at Ho3. That isn't given as a value, since the 4f electrons are frozen as a round shell, which leaves out their own gradient.", "By Löwdin's projections, Sb1's p orbital along the axis of Vzz holds 1.30 electrons, and the two across it 1.33 each on average; Sb2's p orbital along the axis of Vzz holds 1.36 electrons, and the two across it 1.34 each on average. These counts move charge from anions to cations, so they compare only between sites with like neighbours, and to about 0.03 electron. In our tests an imbalance of under 0.2 electron followed the gradient poorly.", "At C and O, a coarser mesh of k-points may change the gradient by up to a quarter, or by 0.04 × 10²¹ V/m² where it is small.", "Where the asymmetry is near 1, Vzz's sign and axis say little."]}, "run_times": {"this_property": ["Our DFT code, r²SCAN single point with electric field gradients, 2 runs (38 atoms): 31 s (72 k-points) and 56 s (128 k-points) on 16 vCPUs (Intel Xeon).", "Our DFT code, r²SCAN single point (38 atoms, 108 k-points): 56 s on 16 vCPUs (Intel Xeon).", "Together these used 38 vCPU-minutes."]}}